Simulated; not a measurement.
{"material": "amorphous SiO₂/largely crystalline HfO₂ with an oxide layer of 50% Ge and 50% Li, at 3.6×10¹⁴ cations/cm²", "family": "thinner and thicker dipole layers between amorphous silica and largely crystalline hafnia", "design": {"dopant": "Li", "codopant": "Ge", "share": 50, "cations": 4}, "added_cations_1e14_per_cm2": {"Ge": 1.81, "Li": 1.81}, "method": "Learned potentials made this structure. NEP89 quenched the two films, and PET-MAD relaxed them, and then, with every mass set to 25 u, melted the middle of the stack at 5000 K, held it at 3200 K for 4.5 ps, cooled it to 1400 K in 9 ps and then to 100 K, and relaxed it. r²SCAN at 500 eV (PAW, Γ point, dipole correction) then relaxed it for up to 12 steps, towards 0.12 eV/Å. Atoms tagged 0 stayed where the potentials put them, and those tagged 2 moved as one body. The undoped stacks' and crystalline oxides' values were calculated beforehand in the DFT code, with the same PAW files. A threshold shift is the vacuum step of a blank, which is the same stack with a layer of HfO₂, less this stack's. The blank's layer has as many cations as this one. What HSE06 adds to the blank is taken from a blank with eight. No cell was tested for whether bonds still join the silica to the hafnia.", "check_against_measurements": "At this dose the method failed its check. With La, Al and Y, mean shifts from the blank were 0.165 V off, where predicting no shift gives 0.166, though the three came out in the measured order. From the stack with no layer, which wasn't the check's zero, they were 0.05 V off. The measured values were interpolated or scaled from other doses, and the other elements and quantities are unchecked at this one. No measured shift was compared for Ge. No measured shift was compared for Li.", "limits": "There is no silicon channel, gate metal or fixed charge, and the layer was put at the interface by hand. The potentials have no explicit long-range electrostatics. PET-MAD's energies favour large dipoles more than r²SCAN's do, so it probably exaggerates differences between layers. The slab's free faces can set its gap. The melt's height is fixed by an assumed volume for each oxide, which the added thickness mostly repeats.", "note": "This is one small glass. Its step scatters from glass to glass by 0.6 to 1.2 V, depending on the layer, so only the mean of many is a prediction. A state's shares are as the DFT code divides it among the atoms, and another division would give other shares.", "zero_of_the_shifts": "The blank only adds HfO₂ to HfO₂, which should shift nothing, yet its vacuum step lies 0.21 ± 0.05 V from that of the stack with no layer, for an unknown cause. So the zero of these shifts is unsure by about that much, and those from the blank were mostly more negative than the measured ones.", "threshold_shift_of_all_cells_V": {"mean": -0.476, "standard_error": 0.076, "cells": 126, "mean_from_the_stack_with_no_layer": -0.257}, "r2SCAN": {"vacuum_step_hafnia_less_silica_eV": -1.257, "slab_gap_eV": 3.66, "highest_filled_state_shares": {"O": 0.91, "Si": 0.01, "Hf": 0.05, "Li": 0.03, "Ge": 0.0}, "lowest_empty_state_shares": {"O": 0.5, "Si": 0.01, "Hf": 0.23, "Li": 0.0, "Ge": 0.25}, "threshold_shift_V": -0.476, "largest_force_left_eV_per_angstrom": 0.109, "dopants": {"Ge": {"effective_coordination_number": 4.48, "oxygen_bond_angstrom": 1.819, "share_of_its_oxygens_on_Si": 0.25, "share_of_its_oxygens_on_Hf": 0.62}, "Li": {"effective_coordination_number": 2.82, "oxygen_bond_angstrom": 1.942, "share_of_its_oxygens_on_Si": 0.6, "share_of_its_oxygens_on_Hf": 0.8}}, "Si_O_Si_bridges": 44, "oxygens_on_one_Si": 8, "O_O_bonds": 0}, "structure_from_the_learned_potentials": {"cell_angstrom": [10.5, 10.5, 27.0], "elements": "O O O O Si O O Si Si Si O O Si O O O O Si Si O O O O O Si Si O Si O O O O O Si Si Si O Si Si Si Si O O O O O O Si O O O O O O O O O O Si Si Si O O Si O O Si O O O Si O O O O O Hf O O Hf O O O O Hf O O O O O O O Hf O Hf O Hf O O Hf O O Hf Hf Hf Hf O Hf Hf O O Hf O O Hf O O O O O O Hf Hf O Hf O O O O O Hf Hf Hf O O Hf O Hf O O Hf O O O O Li O Ge Li O O Ge O", "tags": "101101000001100010010001011001010111111110001101100101011110111010010001211112222122122111112211122211121112211212122121211121121212222212211222111111111", "positions_angstrom": [[2.619, 6.953, 9.832], [8.428, 9.501, 7.167], [1.182, 2.491, 9.431], [2.718, 9.36, 16.452], [6.46, 1.243, 5.691], [5.148, 7.63, 9.911], [7.334, 5.438, 5.408], [0.918, 10.482, 6.205], [5.293, 10.36, 7.936], [8.407, 6.592, 5.866], [3.147, 2.494, 5.774], [9.129, 5.076, 12.146], [6.591, 7.936, 10.588], [2.041, 4.934, 5.744], [6.105, 4.55, 7.658], [6.341, 0.931, 7.283], [5.164, 10.418, 9.528], [0.314, 2.493, 8.018], [7.405, 8.448, 7.863], [1.84, 9.86, 9.902], [0.814, 1.424, 6.927], [8.409, 8.034, 5.036], [5.873, 8.886, 7.474], [0.387, 4.174, 18.002], [0.693, 5.272, 6.612], [5.241, 10.374, 11.149], [5.636, 1.38, 11.664], [3.574, 0.929, 5.819], [9.287, 2.164, 8.411], [5.345, 2.769, 9.441], [3.861, 0.274, 7.295], [3.79, 10.005, 11.729], [2.281, 0.068, 5.307], [0.559, 9.422, 9.006], [4.058, 6.556, 10.424], [0.229, 5.121, 11.891], [4.589, 5.138, 9.884], [1.111, 6.628, 9.375], [9.039, 1.243, 9.72], [7.512, 5.165, 11.945], [2.202, 10.067, 11.48], [7.872, 6.982, 7.358], [10.147, 10.115, 5.256], [5.003, 0.852, 5.021], [7.236, 6.557, 11.121], [0.169, 7.931, 9.46], [0.218, 3.897, 7.276], [6.395, 2.384, 10.618], [1.697, 1.112, 11.753], [9.927, 5.966, 5.841], [1.153, 6.205, 7.839], [6.293, 9.19, 11.612], [7.592, 0.254, 5.03], [1.537, 8.905, 12.401], [3.555, 4.084, 7.784], [7.482, 1.325, 10.016], [4.047, 6.48, 12.009], [7.071, 3.742, 11.206], [0.831, 2.268, 11.026], [6.264, 4.364, 6.026], [1.412, 1.532, 15.423], [9.793, 10.35, 9.418], [0.458, 5.518, 10.339], [4.898, 4.13, 8.698], [9.751, 1.849, 11.069], [6.743, 2.852, 5.576], [3.355, 4.049, 6.159], [0.862, 3.589, 11.99], [0.94, 9.397, 7.409], [4.732, 4.597, 5.47], [8.635, 9.6, 5.558], [7.575, 8.52, 9.455], [4.423, 9.56, 20.164], [0.465, 7.558, 17.936], [1.782, 3.066, 15.93], [5.056, 2.478, 16.416], [9.463, 4.463, 16.424], [7.192, 0.814, 21.924], [1.894, 9.558, 19.958], [0.652, 2.561, 21.546], [7.192, 7.816, 21.935], [2.847, 0.961, 15.061], [7.192, 4.309, 21.93], [4.749, 4.314, 21.972], [4.194, 0.622, 16.595], [4.748, 7.808, 21.975], [4.428, 2.563, 20.159], [8.172, 7.911, 18.386], [8.451, 0.752, 18.297], [8.245, 4.423, 18.282], [3.053, 5.987, 16.563], [0.812, 1.002, 17.042], [5.897, 2.561, 21.552], [9.67, 9.56, 20.167], [4.336, 4.411, 16.398], [3.988, 4.398, 14.419], [6.803, 2.612, 17.809], [4.75, 0.813, 21.975], [7.143, 6.069, 19.974], [5.896, 9.56, 21.556], [8.593, 6.417, 16.326], [2.949, 7.785, 18.357], [9.19, 0.646, 16.379], [0.647, 6.061, 21.548], [1.678, 2.669, 17.962], [1.432, 9.406, 17.87], [8.26, 2.574, 16.394], [3.309, 7.811, 20.443], [5.892, 6.062, 21.556], [0.512, 5.887, 16.142], [9.908, 3.995, 14.661], [8.556, 7.812, 20.457], [0.006, 1.239, 14.706], [7.142, 9.562, 19.97], [7.095, 6.246, 17.843], [4.426, 6.063, 20.156], [10.004, 4.315, 21.977], [7.762, 9.926, 16.059], [1.945, 7.814, 21.922], [5.247, 9.494, 16.251], [9.672, 6.064, 20.162], [1.641, 5.91, 17.895], [6.84, 9.511, 17.777], [3.085, 4.128, 18.233], [3.312, 4.312, 20.44], [0.225, 8.005, 14.619], [10.195, 9.331, 16.683], [1.899, 2.563, 19.958], [5.673, 7.711, 17.939], [1.945, 4.308, 21.915], [4.094, 7.799, 16.575], [3.314, 0.811, 20.441], [8.56, 4.313, 20.455], [10.005, 0.812, 21.975], [9.675, 2.565, 20.163], [0.65, 9.558, 21.548], [3.22, 7.456, 14.386], [8.562, 0.812, 20.452], [1.945, 0.809, 21.912], [5.865, 4.502, 17.722], [4.806, 5.988, 13.776], [1.896, 6.067, 19.962], [10.003, 7.809, 21.979], [7.147, 2.567, 19.969], [1.114, 6.026, 12.926], [9.81, 2.597, 13.553], [5.412, 6.263, 15.758], [10.104, 7.527, 16.241], [1.203, 4.683, 14.65], [3.014, 0.902, 18.264], [5.837, 0.781, 18.047], [1.623, 7.636, 13.632], [6.624, 5.319, 13.264]]}, "structure_after_r2SCAN": {"cell_angstrom": [10.5, 10.5, 27.0], "elements": "O O O O Si O O Si Si Si O O Si O O O O Si Si O O O O O Si Si O Si O O O O O Si Si Si O Si Si Si Si O O O O O O Si O O O O O O O O O O Si Si Si O O Si O O Si O O O Si O O O O O Hf O O Hf O O O O Hf O O O O O O O Hf O Hf O Hf O O Hf O O Hf Hf Hf Hf O Hf Hf O O Hf O O Hf O O O O O O Hf Hf O Hf O O O O O Hf Hf Hf O O Hf O Hf O O Hf O O O O Li O Ge Li O O Ge O", "tags": "101101000001100010010001011001010111111110001101100101011110111010010001211112222122122111112211122211121112211212122121211121121212222212211222111111111", "positions_angstrom": [[2.572, 6.942, 9.852], [8.428, 9.501, 7.167], [1.168, 2.49, 9.435], [2.195, 9.252, 16.298], [6.46, 1.243, 5.691], [5.113, 7.638, 9.862], [7.334, 5.438, 5.408], [0.918, 10.482, 6.205], [5.293, 10.36, 7.936], [8.407, 6.592, 5.866], [3.147, 2.494, 5.774], [9.035, 5.053, 12.096], [6.544, 7.927, 10.574], [2.041, 4.934, 5.744], [6.105, 4.55, 7.658], [6.341, 0.931, 7.283], [5.146, 10.418, 9.527], [0.314, 2.493, 8.018], [7.405, 8.448, 7.863], [1.811, 9.869, 9.899], [0.814, 1.424, 6.927], [8.409, 8.034, 5.036], [5.873, 8.886, 7.474], [-0.18, 4.052, 17.763], [0.693, 5.272, 6.612], [5.189, 10.349, 11.148], [5.593, 1.352, 11.666], [3.574, 0.929, 5.819], [9.287, 2.164, 8.411], [5.32, 2.762, 9.437], [3.861, 0.274, 7.295], [3.736, 9.977, 11.726], [2.281, 0.068, 5.307], [0.537, 9.427, 9.001], [4.032, 6.566, 10.4], [0.13, 5.109, 11.827], [4.571, 5.143, 9.877], [1.073, 6.631, 9.368], [9.017, 1.244, 9.712], [7.411, 5.155, 11.964], [2.146, 10.067, 11.483], [7.872, 6.982, 7.358], [10.147, 10.115, 5.256], [5.003, 0.852, 5.021], [7.148, 6.537, 11.125], [0.138, 7.936, 9.448], [0.218, 3.897, 7.276], [6.348, 2.362, 10.625], [1.669, 1.118, 11.757], [9.927, 5.966, 5.841], [1.153, 6.205, 7.839], [6.243, 9.171, 11.603], [7.592, 0.254, 5.03], [1.42, 8.918, 12.375], [3.555, 4.084, 7.784], [7.463, 1.336, 10.022], [4.042, 6.526, 11.984], [6.984, 3.719, 11.252], [0.807, 2.269, 11.026], [6.264, 4.364, 6.026], [0.928, 1.452, 15.222], [9.766, 10.349, 9.41], [0.377, 5.512, 10.287], [4.898, 4.13, 8.698], [9.724, 1.848, 11.066], [6.743, 2.852, 5.576], [3.355, 4.049, 6.159], [0.802, 3.606, 11.96], [0.94, 9.397, 7.409], [4.732, 4.597, 5.47], [8.635, 9.6, 5.558], [7.562, 8.499, 9.459], [3.807, 9.469, 19.981], [-0.081, 7.488, 17.737], [1.431, 2.965, 15.76], [4.541, 2.361, 16.234], [8.895, 4.387, 16.236], [6.576, 0.723, 21.741], [1.278, 9.468, 19.775], [0.036, 2.47, 21.363], [6.575, 7.726, 21.753], [2.337, 0.814, 14.872], [6.575, 4.218, 21.747], [4.132, 4.224, 21.79], [3.667, 0.514, 16.431], [4.132, 7.718, 21.792], [3.811, 2.472, 19.976], [7.593, 7.811, 18.188], [7.882, 0.67, 18.091], [7.658, 4.355, 18.072], [2.54, 5.88, 16.354], [0.264, 0.952, 16.82], [5.28, 2.47, 21.37], [9.054, 9.469, 19.984], [3.802, 4.268, 16.245], [3.777, 4.362, 14.245], [6.239, 2.509, 17.63], [4.133, 0.722, 21.792], [6.526, 5.978, 19.792], [5.279, 9.469, 21.373], [8.065, 6.378, 16.099], [2.36, 7.668, 18.178], [8.641, 0.604, 16.151], [0.03, 5.97, 21.366], [1.126, 2.576, 17.783], [0.878, 9.336, 17.679], [7.695, 2.511, 16.204], [2.692, 7.72, 20.261], [5.275, 5.971, 21.373], [-0.027, 5.801, 15.98], [9.494, 3.832, 14.548], [7.939, 7.722, 20.274], [-0.465, 1.166, 14.478], [6.525, 9.471, 19.788], [6.489, 6.162, 17.618], [3.809, 5.972, 19.973], [9.388, 4.224, 21.794], [7.214, 9.894, 15.843], [1.329, 7.723, 21.739], [4.729, 9.392, 16.093], [9.055, 5.974, 19.98], [1.11, 5.823, 17.696], [6.317, 9.438, 17.591], [2.497, 4.056, 18.076], [2.695, 4.221, 20.258], [-0.044, 7.962, 14.518], [9.637, 9.275, 16.485], [1.282, 2.472, 19.775], [5.102, 7.664, 17.85], [1.329, 4.217, 21.732], [3.579, 7.711, 16.46], [2.697, 0.72, 20.258], [7.943, 4.222, 20.273], [9.388, 0.722, 21.792], [9.058, 2.474, 19.98], [0.034, 9.468, 21.365], [3.007, 7.425, 14.32], [7.946, 0.721, 20.27], [1.328, 0.718, 21.729], [5.257, 4.362, 17.627], [4.666, 5.953, 13.76], [1.279, 5.976, 19.779], [9.386, 7.718, 21.797], [6.531, 2.476, 19.786], [0.959, 6.021, 12.887], [9.406, 2.53, 13.292], [5.06, 6.158, 15.787], [9.598, 7.46, 16.052], [0.74, 4.62, 14.591], [2.432, 0.795, 18.082], [5.26, 0.68, 17.892], [1.402, 7.636, 13.59], [6.526, 5.323, 13.294]]}, "run_times": ["melt and quench of 2 cells with the learned potential PET-MAD, 64 runs (153 atoms): 1,897 to 5,195 s each on 4 vCPUs (AMD EPYC, Intel Xeon).", "r²SCAN relaxation, 127 runs (153 atoms): 91 to 842 s each on 16 vCPUs (AMD EPYC, Intel Xeon).", "HSE06 single point, 4 runs (153 atoms): 380 to 517 s each on 16 vCPUs (AMD EPYC)."]}